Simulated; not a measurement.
{"formula": "Sc2Mn3Ni", "space_group": "C2/m", "property": "magnetic ground state among collinear orders", "method": {"name": "r²SCAN", "program": "dft", "known_error": "On metals of V to Ni other than oxides and halides in our tests, it told rightly whether a magnet has a net moment or is an antiferromagnet in 82 of 96, made strong magnets' net moments 14% too large on average, and gave moments to 13 of 22 that have no magnetic order. Its competing phases and elements may have used any of our builds. Put on one zero, their energies agreed within 0.13 meV per atom in nine of ten, but about one magnetic run in fifty ended in another state."}, "notes": ["The moments are spins alone, and a site's is that within a sphere whose radius is about 0.4 of its atom's shortest bond.", "A label such as Mn1 counts that element's sites, in the structure's order.", "Plain r²SCAN's moments in the antiferromagnetic metals that we tested were about right where the measured ones are large, but 1 to 2 μB too high where those are about 2 μB or less. Plain r²SCAN also gives moments, small or large, to many metals that have no magnetic order.", "r²SCAN's large moments on Mn made several metals' volumes over 5% too large in our tests."], "caution": "Some of these results are doubtful; see the notes after them.", "structure": {"cell": {"a": 8.989, "b": 5.065, "c": 5.122, "beta": 124.77}, "sites": [["Sc", "4i", 0.375, 0, 0.6223], ["Mn", "2a", 0, 0, 0], ["Mn", "4e", 0.25, 0.25, 0], ["Ni", "2c", 0, 0, 0.5]], "relaxed_in": "r²SCAN", "starting_structure": "a calculated one from the Alexandria database"}, "values": {"magnetic_order": "antiferromagnetic", "kind_of_order_is_decided_in_this_method": true, "net_moment_μB_per_formula_unit": 0.0, "site_moments_μB": {"Sc": [0.06, -0.06], "Mn1": [3.35, -3.35], "Mn2": [3.35, -3.35], "Ni": [0.19, -0.19]}, "list_of_orders": [{"order": "the ground state's order (spins opposed in all of the Mn2–Mn2 pairs at 2.53 Å, half of the Mn1–Mn2 pairs at 2.58 Å, half at 4.45 Å and none of the Mn2–Mn2 pairs at 4.49 Å)", "energy_meV_per_magnetic_atom": -88}, {"order": "spins opposed in all of the Mn2–Mn2 pairs at 2.53 Å, half of the Mn1–Mn2 pairs at 2.58 Å, half at 4.45 Å and all of the Mn2–Mn2 pairs at 4.49 Å", "energy_meV_per_magnetic_atom": -85}, {"order": "spins opposed in all of the Mn2–Mn2 pairs at 2.53 Å, half of the Mn1–Mn2 pairs at 2.58 Å, half at 4.45 Å and half of the Mn2–Mn2 pairs at 4.49 Å", "energy_meV_per_magnetic_atom": -72}, {"order": "parallel spins on Mn1 and Mn2 with Sc opposed", "energy_meV_per_magnetic_atom": 0}]}, "ground_state": {"method": "r²SCAN", "program": "dft", "energy_above_hull_meV_per_atom": 20}, "notes_on_the_results": {"notes": ["By their coarse meshes of k-points, the list's energies can be several meV off.", "Spins are opposed in all of the Mn2–Mn2 pairs at 2.53 Å and in half of the Mn1–Mn2 pairs at 2.58 Å. The spins form (010) layers 1.3 Å apart, two up and two down.", "This is the lowest state found from 18 collinear starts. The list's distances and energies, per Mn, are from rougher runs with fewer k-points, on one structure close to the final one. With the two compared states relaxed and with the full k-points, this state lies 6.5 meV per Mn below the state that parallel spins led to. Some spins of a parallel start turned over by themselves, so there is no relaxed parallel state to compare with. The list leaves out further states, from −66 up.", "By our own fit to the orders' energies, the couplings compete. So a non-collinear order, which this search leaves out, may be lower.", "In its magnetic order, a distortion shifts atoms by up to 0.08 Å, which is averaged out in the structure that is given."]}}